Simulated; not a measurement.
{"formula": "Ba(IO3)2·H2O", "space_group": "C2/c", "property": "the elastic constants, and the bulk, shear and Young's moduli", "method": {"name": "small strains, starting from the crystal as relaxed in rVV10", "program": "VASP 6.6.1", "run_in": "rVV10", "as_run": ["VASP strained the relaxed crystal, in rVV10."], "in_general": "The cell is strained slightly along each independent direction, its atoms are relaxed, and the elastic constants are read from the stresses, in the ground state's own method and magnetic order. The moduli are Hill's means for a dense polycrystal at 0 K. They say how a perfect crystal gives at first, and nothing of when it yields or breaks. Our DFT code, VASP or ABINIT gives the forces and stresses, and our own scripts fit the constants to them. Outside our DFT code they also relax the atoms, and they correct VASP's stress for its cutoff."}, "notes": ["VASP strained the relaxed crystal, in rVV10."], "caution": "Some of these results are doubtful; see the notes after them.", "values": {"bulk_modulus_in_GPa": null, "shear_modulus_in_GPa": null, "Young's_modulus_in_GPa": null}, "structure": {"cell": {"a": 13.238, "b": 7.991, "c": 9.045, "beta": 131.11}, "sites": [["Ba", "4e", 0, 0.1378, 0.25], ["H", "8f", 0.0339, 0.2689, 0.8643], ["I", "8f", 0.1865, 0.4629, 0.6954], ["O", "4e", 0, 0.8008, 0.25], ["O", "8f", 0.0853, 0.341, 0.0906], ["O", "8f", 0.1447, 0.0522, 0.6341], ["O", "8f", 0.1851, 0.4079, 0.4961]], "relaxed_in": "rVV10", "starting_structure": "a measured one from the Crystallography Open Database"}, "notes_on_the_results": {"notes": ["Stiffness: a strain of about 1% moves atoms by up to 0.40 Å, too far for the stresses to be taken as linear in it, so there are no reliable elastic constants. The crystal is very soft along that motion, or unstable. Atoms of the site O1 move furthest, one of them roughly along [101], under the strain ε₂ = +1%, ε₄ = −1.5% (x along a and y in the plane of a and b).", "A linear fit to the stresses all the same gives, in GPa, C₁₁ = 62.5, C₁₂ = 22.2, C₁₃ = 21.3, C₂₂ = 46.8, C₂₃ = 29.7, C₃₃ = 95.9, C₄₄ = 3.2, C₅₅ = 12.5, C₆₆ = −7.4, C₁₅ = 1.5, C₂₅ = −5.0, C₃₅ = 1.8, C₄₆ = 14.2 (atoms relaxed under strains of about 1%, x along a and y in the plane of a and b). By those the crystal would be mechanically unstable. These numbers may be far off, and don't count as results."]}, "run_times": {"this_calculation": ["The learned potential PET-OMat, finite-difference Hessian to precondition DFT's relaxation, 8 runs (24 atoms): 9 to 11 s each on 4 vCPUs (Intel Xeon), summing to 81 s.", "VASP, rVV10 relaxation in a fixed cell for the elastic constants, 8 runs (24 atoms, 60 k-points): from 4.7 min (3 steps) to 81 min (22 steps) on 32 vCPUs, summing to 3.9 h.", "Together these used 125 vCPU-hours."]}}